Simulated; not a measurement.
{"formula": "DyPtF7", "space_group": "P2_1/c", "property": "elastic stiffness", "method": {"name": "r²SCAN, from the stresses under strains of about 1% with the atoms relaxed, at 0 K", "program": "our DFT code", "known_error": "In our tests of r²SCAN on semiconductors and insulators without moments, the bulk modulus was typically 6% from the measured one (167 crystals), and the shear modulus 4%, mostly too high (57)."}, "notes": ["The constants are the independent ones, in Voigt's notation, with x along a and y in the plane of a and b.", "The first three moduli are a polycrystal's, as Hill's means of Reuss's and Voigt's bounds, and they give the sound speeds and the Debye temperature. The hydrostatic bulk modulus is a single crystal's, in the limit of zero pressure. The minimum conductivity is Cahill's estimate of what vibrations alone would carry in the same solid fully disordered, at high temperature, and isn't the crystal's.", "An elastically stable crystal can still have unstable vibrations.", "With 4f held in the core, any softening from those electrons' order or their response to a strain is left out. In our tests on 19 such crystals of trivalent lanthanides, eight of them elements, the bulk modulus was typically 4% from the measured one.", "The values leave out spin–orbit coupling.", "The remaining notes are on the crystal's structure and ground state.", "Dy is calculated as trivalent, with its 4f electrons held in the core, so their moment and levels are left out. Its PAW file is pslibrary's, regenerated with an added f projector that was set by agreement with VASP.", "The gap in r²SCAN is usually too narrow, but the 4f levels that are left out, above all Pr's and Tb's, can really lie inside a wide gap, and make the real one narrower still.", "With spin–orbit coupling a gap in r²SCAN is usually too narrow, so it needn't be nearer the real one than the gap without.", "The ground state's values with spin–orbit coupling are our DFT code's without it, plus the changes that VASP finds in r²SCAN, since our DFT code can't add it with our PAW files that hold 4f electrons in the core."], "caution": "Some of these results are doubtful; see the notes after them.", "values": {"bulk_modulus_GPa": 59.0, "shear_modulus_GPa": 34.1, "young_modulus_GPa": 85.7, "poisson_ratio": 0.26, "elastically_stable": true, "elastic_constants_GPa": {"C11": 106, "C12": 30.9, "C13": 51.7, "C22": 72.6, "C23": 49.4, "C33": 109, "C44": 57.4, "C55": 52.0, "C66": 41.0, "C15": 24.4, "C25": -18.8, "C35": -1.4, "C46": -22.2}, "density_g_per_cm3": 6.51, "hydrostatic_bulk_modulus_GPa": 56.6, "bulk_modulus_bounds_GPa": [56.6, 61.3], "shear_modulus_bounds_GPa": [27.6, 40.5], "universal_anisotropy_index": 2.4, "bulk_over_shear_modulus": 1.73, "young_moduli_along_x_y_z_GPa": [63.5, 40.1, 65.5], "linear_compressibilities_along_x_y_z_per_TPa": [4.97, 10.7, 1.97], "longitudinal_sound_speed_km_per_s": 4.0, "transverse_sound_speed_km_per_s": 2.29, "mean_sound_speed_km_per_s": 2.54, "debye_temperature_K": 315, "minimum_lattice_thermal_conductivity_W_per_m_K": 0.83}, "structure": {"cell": {"a": 8.777, "b": 5.438, "c": 11.846, "beta": 117.75}, "sites": [["Dy", "4e", 0.1865, 0.239, 0.2641], ["Pt", "4e", 0.2717, 0.7423, 0.0424], ["F", "4e", 0.0229, 0.7456, 0.9492], ["F", "4e", 0.0342, 0.5948, 0.7315], ["F", "4e", 0.2557, 0.5546, 0.1755], ["F", "4e", 0.2756, 0.0382, 0.1345], ["F", "4e", 0.2756, 0.0616, 0.4577], ["F", "4e", 0.2936, 0.564, 0.4133], ["F", "4e", 0.4795, 0.2269, 0.3604]], "relaxed_in": "r²SCAN", "starting_structure": "a calculated one from the Materials Project"}, "ground_state": {"method": "r²SCAN", "program": "our DFT code", "energy_above_hull_meV_per_atom": 0, "magnetic_order_without_4f_moments": "none"}, "notes_on_the_results": {"notes": ["The crystal is so anisotropic that its polycrystal's shear modulus, and what follows from that, is only a rough guide.", "The remaining notes are on the crystal's structure and ground state.", "The ground state's band edges weren't searched for again with spin–orbit coupling, so its gap with that may be too wide."]}, "run_times": {"this_property": ["Our DFT code, r²SCAN relaxation in a fixed cell for the elastic constants, 9 runs (36 atoms, 36 k-points): from 20 s to 1.7 min (both of those: 5 steps) on 16 vCPUs, summing to 7.0 min."]}}